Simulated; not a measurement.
{"formula": "DyCrB4", "space_group": "Pbam", "property": "plasma frequency and Fermi velocity", "method": {"name": "r²SCAN", "program": "Our DFT code and BoltzTraP2 26.3.1", "known_error": "In our tests on 28 metals, its plasma frequencies missed the measured ones by 13% in the median and were mostly too high, most of all in the magnets Fe and FeSn, at 1.7 and 2.6 times the measured."}, "notes": ["BoltzTraP2 interpolated the bands from 402 irreducible k-points. The sums over the Fermi surface are at 300 K, without spin–orbit coupling. The plasma frequency is Drude's, unscreened. All electrons are taken to have one mean free path λ, which isn't calculated. Correlations that make electrons heavier are left out.", "These are the figures of the magnetic order that is given, and can change much with that order.", "The remaining notes are on the crystal's structure and ground state.", "Dy is calculated as trivalent, with its 4f electrons held in the core, so their moment and levels are left out. Its PAW file is pslibrary's, regenerated with an added f projector that was set by agreement with VASP.", "r²SCAN can give a metal moments that are too large, or that the real one lacks, and can choose the wrong order."], "caution": "Some of these results are doubtful; see the notes after them.", "structure": {"cell": {"a": 5.935, "b": 11.476, "c": 3.453}, "sites": [["Dy", "4g", 0.1239, 0.1513, 0], ["Cr", "4g", 0.1262, 0.4173, 0], ["B", "4h", 0.0251, 0.6911, 0.5], ["B", "4h", 0.1132, 0.5465, 0.5], ["B", "4h", 0.1375, 0.9678, 0.5], ["B", "4h", 0.2178, 0.8154, 0.5]], "relaxed_in": "r²SCAN", "starting_structure": "a calculated one from the Materials Project"}, "values": {"plasma_frequency_eV": 0.79, "rms_fermi_velocity_1e5_m_per_s": 2.48, "resistivity_times_mean_free_path_1e-16_ohm_m2": 201, "lowest_plasma_frequency_eV": 0.67, "highest_plasma_frequency_eV": 0.87, "resistivity_times_mean_free_path_along_best_axis_1e-16_ohm_m2": 176, "resistivity_times_mean_free_path_along_worst_axis_1e-16_ohm_m2": 274}, "ground_state": {"method": "r²SCAN", "program": "our DFT code", "energy_above_hull_meV_per_atom": 0, "magnetic_order_without_4f_moments": "antiferromagnetic"}, "notes_on_the_results": {"notes": ["The plasma frequency is 0.87 eV along c, 0.83 along b and 0.67 along a, with a root mean square of 0.79. On their own k-mesh, these sums have 0.038 states per eV and atom at the Fermi level.", "The resistivity times λ is 176 × 10⁻¹⁶ Ω m² along c, 180 along b and 274 along a, with a harmonic mean of 201.", "In this method it has few carriers, whose number rests on a slight overlap of the bands, so these figures are only rough."]}, "run_times": {"this_property": ["Our DFT code, r²SCAN single point with band energies, 5 runs (24 atoms, 360 k-points, spin-polarised): from 56 s (bands at 66 k-points) to 99 s (bands at 402 k-points) on 16 vCPUs (AMD EPYC), summing to 6.4 min.", "BoltzTraP2, band interpolation and Boltzmann transport, 3 runs (24 atoms, 8 bands): from 2 s (66 irreducible k-points) to 4 s (402 irreducible k-points) on 4 vCPUs (AMD EPYC), summing to 9 s.", "Together these used 1.7 vCPU-hours."]}}